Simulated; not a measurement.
{"formula": "CuMnS2", "space_group": "I-42d", "property": "Bader charges", "method": {"name": "r²SCAN, with Bader's analysis of the density", "program": "our DFT code", "known_error": "In our tests on over 100 crystals, our DFT code's and VASP's mean charges of an element differed by 0.01 e in the median, and by about 0.3 e at most, in perchlorates, where our DFT code's match a calculation with all the electrons."}, "notes": ["A Bader charge is not an oxidation state: in a salt it's usually smaller, and in an alloy it also counts how the atoms share the space.", "Our own script averages the atoms' charges, and gives any maximum of the density on a bond between two like atoms of a non-metal or metalloid to those atoms.", "Electrons between the atoms, as in an electride, count as an atom's unless the density has a maximum there.", "The remaining notes are on the crystal's structure and ground state.", "Without a U, r²SCAN can turn an insulating sulfide or selenide with moments into a metal, as r²SCAN did GaV₄S₈ in our tests, though most such metals had no gap in HSE06 either.", "r²SCAN can give a metal moments that are too large, or that the real one lacks, and can choose the wrong order."], "caution": "The crystal's structure or ground state is in some doubt; see the notes after the results.", "structure": {"cell": {"a": 5.317, "c": 10.72}, "sites": [["Cu", "4a", 0, 0, 0], ["Mn", "4b", 0, 0, 0.5], ["S", "8d", 0.2386, 0.25, 0.125]], "relaxed_in": "r²SCAN", "starting_structure": "a calculated one from the Open Quantum Materials Database"}, "values": {"mean_charges_e": {"Cu": 0.63, "Mn": 1.25, "S": -0.94}, "mean_basin_volumes_Å3": {"Cu": 13.2, "Mn": 12.9, "S": 24.9}}, "ground_state": {"method": "r²SCAN", "program": "our DFT code", "energy_above_hull_meV_per_atom": 14, "magnetic_order": "ferromagnetic"}, "notes_on_the_results": {"notes": ["The remaining notes are on the crystal's structure and ground state.", "The Mn ions lie on a symmetry axis and, by a rough count from the net moment, may have their d level partly filled, and no run started from a Jahn–Teller distortion that alternates from ion to ion. So r²SCAN could have missed a gap that needs such a distortion, or an order of the orbitals or charges."]}, "run_times": {"this_property": ["Our DFT code, r²SCAN single point with Bader charges (8 atoms, 600 k-points, spin-polarised): 75 s on 4 vCPUs (AMD EPYC)."]}}